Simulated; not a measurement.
{"formula": "SrHfO3", "space_group": "Pm-3m", "property": "spin–orbit splittings at the band edges", "method": {"name": "r²SCAN with spin–orbit coupling", "program": "dft", "known_error": "In our tests on 11 semiconductors with no atom heavier than tellurium, r²SCAN's split-off energies were typically 5% under the measured ones (in Carrier and Wei, arXiv:cond-mat/0403409), while its gaps are usually too narrow, and its spin splittings have had only one test against measurement (Sakano et al., arXiv:1205.3005)."}, "notes": ["The bands, and so the gap, were made self-consistent with spin–orbit coupling, with no atom moved.", "The crystal has an inversion, which with time reversal keeps every level twofold, so no band's spins are split.", "The remaining notes are on the crystal's structure and ground state.", "The gap in r²SCAN is typically 20 to 30% too narrow, by our tests."], "caution": "The crystal's structure or ground state is in some doubt; see the notes after the results.", "structure": {"cell": {"a": 4.118}, "sites": [["Sr", "1a", 0, 0, 0], ["Hf", "1b", 0.5, 0.5, 0.5], ["O", "3c", 0, 0.5, 0.5]], "relaxed_in": "r²SCAN", "starting_structure": "a calculated one from the Materials Project"}, "values": {"r²SCAN_gap_without_the_coupling_eV": 4.37, "r²SCAN_gap_with_the_coupling_eV": 4.28, "valence_top_at": "R", "conduction_bottom_at": "Γ", "valence_split_off_energy_eV": 0.018, "valence_spin_splitting_meV": 0, "valence_spin_splitting_coefficient_α_eV_Å": 0, "conduction_split_off_energy_eV": 0.26, "conduction_spin_splitting_meV": 0, "conduction_spin_splitting_coefficient_α_eV_Å": 0}, "measured": ["Measured: band gap 6.1 eV (cubic perovskite)."], "ground_state": {"method": "r²SCAN", "program": "dft", "energy_above_hull_meV_per_atom": 39, "magnetic_order": "none"}, "notes_on_the_results": {"notes": ["Without the coupling, the valence edge at R is a threefold level. With it, the edge there is fourfold, counting spins, and a twofold level lies 18 meV lower, which is the split-off energy.", "Without the coupling, the conduction edge at Γ is a threefold level. With it, the edge there is fourfold, counting spins, and a twofold level lies 264 meV higher, which is the split-off energy.", "The remaining notes are on the crystal's structure and ground state.", "The crystal lies 39 meV per atom above another structure of this formula, one from the Materials Project in space group Pnma."]}, "run_times": {"this_property": ["r²SCAN+SOC single point with band energies (5 atoms, 128 k-points, with a search for the band edges): 19 s on 4 vCPUs (AMD EPYC)."]}}